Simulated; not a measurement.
{"formula": "Ca6IrSb2", "space_group": "P-62m", "property": "relaxed structure and formation energy", "method": {"name": "r²SCAN+rVV10", "program": "dft"}, "notes": ["A learned potential took the relaxation's first steps, and DFT finished it. No distortion of lower symmetry was looked for, except any that an order of spins or orbitals brings, so the crystal may be unstable against one.", "The values with spin–orbit coupling rest on a further run, with no atom moved and the spins started along c. All the others leave it out.", "The hull is built from a list of measured and predicted phases of these elements, in the same method. Most of those were relaxed by a learned potential and then loosely by DFT, which in a few left the potential's cell as it was.", "In our tests the cohesive energies of 22 transition metals missed by 0.4 eV per atom on average, and a compound carries its elements' errors in proportion.", "The states at the Fermi level are averaged over about 0.1 eV.", "A label such as Ca1 counts that element's sites, in the structure's order.", "The formation energy is relative to fcc Ca, fcc Ir and rhombohedral Sb.", "Our list of phases has no other structure of this formula, so none was compared.", "r²SCAN+rVV10 can give a metal moments that are too large, or that the real one lacks, and can choose the wrong order."], "values": {"formation_energy_eV_per_atom": -0.801, "energy_above_hull_meV_per_atom": 31, "cohesive_energy_eV_per_atom": 3.74, "band_gap_eV": 0.0, "states_at_fermi_level_per_eV_per_atom": 0.42, "unenhanced_sommerfeld_coefficient_mJ_per_K2_per_mol_of_atoms": 0.99, "density_g_per_cm3": 4.33, "volume_Å3_per_atom": 28.79, "magnetic_order": "antiferromagnetic", "kind_of_order_is_decided_in_this_method": true, "net_moment_μB_per_formula_unit": 0.0, "formation_energy_with_spin_orbit_eV_per_atom": -0.795, "band_gap_with_spin_orbit_eV": 0.0, "dimensions_of_bonding": 3, "is_polar": false, "nearest_neighbours_Å": {"Ca–Ir": 2.98, "Ca–Sb": 3.17}, "neighbours": {"Ca1": "1 Ir at 3.25 Å, 4 Sb at 3.36 Å and 6 Ca (4 at 3.62 and 2 at 3.71 Å)", "Ca2": "2 Ir at 2.98 Å, 2 Sb at 3.17 Å and 8 Ca (2 at 3.39, 4 at 3.62 and 2 at 3.71 Å)", "Ir": "9 Ca (6 at 2.98 and 3 at 3.25 Å) [tricapped trigonal prism]", "Sb": "9 Ca (3 at 3.17 and 6 at 3.36 Å) [tricapped trigonal prism]"}, "lowest_mixture_of_other_formulas": [{"formula": "Ca5Sb3", "space_group": "Pnma", "share_of_atoms": 0.593, "formation_energy_eV_per_atom": -1.196, "structure_is_from": "the Materials Project"}, {"formula": "Ca3Ir", "space_group": "Pnma", "share_of_atoms": 0.385, "formation_energy_eV_per_atom": -0.29, "structure_is_from": "Alexandria"}, {"formula": "CaIr2", "space_group": "P6_3/mmc", "share_of_atoms": 0.022, "formation_energy_eV_per_atom": -0.51, "structure_is_by_analogy": true}], "energy_above_that_mixture_meV_per_atom": 31}, "structure": {"cell": {"a": 8.153, "c": 4.5}, "sites": [["Ca", "3f", 0.3981, 0, 0], ["Ca", "3g", 0.7601, 0, 0.5], ["Ir", "1a", 0, 0, 0], ["Sb", "2d", "1/3", "2/3", 0.5]], "relaxed_in": "r²SCAN+rVV10", "before_relaxation": {"source": "a calculated one from the Alexandria database", "space_group": "P-62m", "cell": {"a": 8.254, "c": 4.492}, "sites": [["Ca", "3f", 0.3985, 0, 0], ["Ca", "3g", 0.7593, 0, 0.5], ["Ir", "1a", 0, 0, 0], ["Sb", "2d", "1/3", "2/3", 0.5]]}}, "notes_on_the_results": {"on_the_method": {"known_error": "On compounds with a large volume per atom in our tests, it missed measured formation enthalpies by 0.06 eV per atom and volumes by 1.7% on average. Its competing phases and elements may have used any of our builds. Put on one zero, their energies agreed within 0.13 meV per atom in nine of ten, but about one magnetic run in fifty ended in another state."}}, "run_times": {"relaxation_and_ground_state": ["The learned potential PET-MAD, first guess at the structure, which DFT may not use (9 atoms): 18 s on 4 vCPUs (AMD EPYC).", "r²SCAN+rVV10 single point, 4 runs (9 atoms): from 11 s (200 k-points, light settings) to 25 s (288 k-points, spin-polarised, light settings) on 4 vCPUs (AMD EPYC), summing to 68 s.", "r²SCAN+rVV10 single point, 7 runs (spin-polarised): from 8 s (18 atoms, 100 k-points, light settings) to 28 s (18 atoms, 144 k-points, light settings) on 16 vCPUs (AMD EPYC), summing to 2.0 min.", "r²SCAN+rVV10 relaxation, 2 runs (spin-polarised): 18 s (9 atoms, 225 k-points, 4 steps) and 27 s (18 atoms, 5×5×5 k-mesh, 5 steps) on 16 vCPUs (AMD EPYC).", "r²SCAN+rVV10 single point with band energies (18 atoms, 6×6×6 k-mesh, bands at 58 k-points, spin-polarised): 39 s on 16 vCPUs (AMD EPYC).", "r²SCAN+rVV10 single point with density of states (18 atoms, 4×4×4 k-mesh, 8×8×8 k-mesh for the density of states, spin-polarised): 31 s on 16 vCPUs (AMD EPYC).", "r²SCAN+rVV10+SOC single point with density of states (18 atoms, 4×4×4 k-mesh, 8×8×8 k-mesh for the density of states): 66 s on 16 vCPUs (AMD EPYC).", "Together these used 87 vCPU-minutes."]}}